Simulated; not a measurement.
{"formula": "Ag2InGaSe4", "space_group": "I-4", "property": "point defect", "of": {"defect": "Ga on In's site"}, "method": {"name": "r²SCAN+rVV10 supercell at one k-point, searched from several starting structures in PBEsol, corrected for its size, and set against HSE06's band edges", "program": "VASP 6.6.1, with our DFT code for the band edges and the permittivity, and pydefect 0.10.1 for the correction"}, "notes": ["Charges from +2 to −2 were calculated, in a supercell of 48 atoms whose images lie 11.1 Å apart. There, at one mean-value k-point, away from Γ, VASP relaxed 14 defect structures with PBEsol, and then, with r²SCAN+rVV10, the best at each charge that the defect held. A relaxation stops, often at its first step in the second functional, once it is predicted to gain under 4 meV more in the first or 8 meV in the second, and that gain is counted. One that runs out of steps may have up to 50 meV left. The size correction (after Kumagai and Oba) uses a static permittivity of 10.7 to 11.0 by axis.", "An electron that might trap itself beside it wasn't sought. Only the nearest neighbours are listed, so longer bonds may be left out.", "The remaining notes are on the crystal's structure and ground state.", "r²SCAN+rVV10 puts Cu's and Ag's filled d levels too high, so such a compound's gap is typically 0.6 to 1.1 eV too narrow, and can close."], "values": {"host_band_gap_eV": 1.18, "stable_charges": [0], "transition_levels": [], "formation_energy_with_fermi_level_at_valence_band_top_eV": {"0": 0.05}, "formation_energy_with_fermi_level_in_mid_gap_eV": 0.05, "growth_for_these_energies": {"favours_the_defect": "most", "chemical_potentials_from_elements_at_0_K_eV": {"Ga": -0.89, "In": -0.83}, "in_equilibrium_with": ["solid AgGaSe₂ from the Materials Project", "solid AgInSe₂ from the Materials Project"]}}, "structure": {"cell": {"a": 6.048, "c": 11.377}, "sites": [["Ag", "2a", 0, 0, 0], ["Ag", "2c", 0, 0.5, 0.25], ["In", "2b", 0, 0, 0.5], ["Ga", "2d", 0, 0.5, 0.75], ["Se", "8g", 0.2316, 0.2643, 0.6312]], "relaxed_in": "r²SCAN+rVV10", "starting_structure": "a calculated one from the Materials Project"}, "ground_state": {"method": "r²SCAN+rVV10", "program": "our DFT code", "energy_above_hull_meV_per_atom": 1, "magnetic_order": "none"}, "notes_on_the_results": {"notes": ["Aligned by the mean electrostatic potential, HSE06's valence-band top lies 0.35 eV below r²SCAN+rVV10's, and its conduction-band bottom 0.25 eV above r²SCAN+rVV10's, whose gap is 0.58 eV with the supercell's settings. Unless it is said below, a deep level stays put while those edges move, so its depth changes by that edge's shift.", "The defect is neutral at every Fermi level, with no level in the gap.", "At a charge of 0, it has 4 Se at 2.43 Å, where In had 4 Se at 2.60 Å."], "on_the_method": {"known_error": "This sort of defect wasn't checked systematically, but donors' levels deeper than 0.1 eV were 0.4 eV from measured ones on average, and anion vacancies' 0.6 eV; formation energies were 0.5 eV off for Schottky and Frenkel pairs, nearly all in halides, and a like calculation of neutral oxygen vacancies was 0.8 eV off."}}, "run_times": {"this_property": ["Our DFT code, r²SCAN single point, 2 runs (8 atoms): 7 s (4×4×4 k-mesh) and 19 s (200 k-points) on 4 vCPUs (AMD EPYC).", "Our DFT code, r²SCAN single point with band energies, 2 runs (8 atoms, 5×5×5 k-mesh): 12 s (bands at 3 k-points) and 23 s (bands at 97 k-points) on 4 vCPUs (AMD EPYC).", "Our DFT code, HSE06 single point (8 atoms, 75 k-points): 30 s on 16 vCPUs (AMD EPYC).", "Our DFT code, r²SCAN single point with band energies (8 atoms, 5×5×5 k-mesh, bands at 4 k-points): 10 s on 4 vCPUs (AMD EPYC).", "Our DFT code, r²SCAN DFPT Γ-point phonons, permittivity and Born charges with their ground state (8 atoms, 200 k-points, further k-points of its own for the field's response): 5.1 min on 4 vCPUs (Intel Xeon 6975P-C).", "pydefect, finite-size charge corrections, 11 runs: 2 s each on 4 vCPUs (Intel Xeon), summing to 22 s.", "Its runs, timed or not, include those on the perfect crystal, and any on an element, but not those behind its hull of competing phases."]}}